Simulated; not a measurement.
{"formula": "PrGdCu2O2S2", "space_group": "P4mm", "property": "effective masses", "method": {"name": "r²SCAN without spin–orbit coupling or phonons, as the bare bands' conductivity masses, averaged over each edge's carriers at 300 K", "program": "Our DFT code and BoltzTraP2 26.3.1", "known_error": "We have no test on magnets, whose masses depend strongly on the functional."}, "notes": ["A carrier's mass is the harmonic mean over directions.", "The distance to the next band is the least at one k-point, among the states within 0.1 eV of the edge.", "Spin–orbit coupling on its heavy atoms can change the masses markedly.", "Real 4f levels, which are left out, can lie within the gap, and then take the place of a band edge.", "The moments are held in their order, which a real crystal may have lost at 300 K. Another order, even of nearly the same energy, can halve or double a heavy mass.", "The remaining notes are on the crystal's structure and ground state.", "Pr is calculated as trivalent, with its 4f electrons held in the core, so their moment and levels are left out. Its PAW file is pslibrary's, regenerated with an added f projector that was set by agreement with VASP.", "Pr's filled 4f level can really lie above the anions' bands, and narrow the gap greatly.", "The gap in r²SCAN is usually too narrow, unless a real 4f level lies inside it.", "r²SCAN can choose the wrong magnetic order, or give one to a crystal that really has none."], "values": {"electron_mass_mₑ": 0.42, "electron_masses_by_direction_mₑ": {"in the ab plane": 0.36, "along c": 0.62}, "electron_density_of_states_mass_mₑ": 0.41, "effective_density_of_conduction_states_at_300_K_per_cm3": 6.5e+18, "distance_to_the_next_conduction_band_of_its_spin_eV": 0.32, "hole_mass_mₑ": 1.3, "hole_masses_by_direction_mₑ": {"in the ab plane": 0.95, "along c": 4.9}, "hole_density_of_states_mass_mₑ": 2.8, "effective_density_of_valence_states_at_300_K_per_cm3": 1.2e+20, "distance_to_the_next_valence_band_of_its_spin_eV": 0.0}, "structure": {"cell": {"a": 3.901, "c": 8.434}, "sites": [["Pr", "1a", 0, 0, 0], ["Gd", "1b", 0.5, 0.5, 0.2884], ["Cu", "2c", 0.5, 0, 0.6418], ["O", "2c", 0.5, 0, 0.1539], ["S", "1a", 0, 0, 0.4807], ["S", "1b", 0.5, 0.5, 0.8122]], "relaxed_in": "r²SCAN", "starting_structure": "a calculated one from the Open Quantum Materials Database"}, "ground_state": {"method": "r²SCAN", "program": "our DFT code", "energy_above_hull_meV_per_atom": 15, "magnetic_order_without_the_4f_moments_of_Pr": "antiferromagnetic"}, "notes_on_the_results": {"notes": ["Two bands of one spin meet at the valence top, to within 5 meV.", "The magnetic cell is twice as large as the crystal's primitive cell. That folds the bands, so the next band can be the same one, brought from another wavevector."]}, "run_times": {"this_property": ["Our DFT code, r²SCAN single point with band energies, 6 runs (16 atoms, 150 k-points, spin-polarised): from 21 s (bands at 117 k-points) to 77 s (bands at 320 k-points) on 16 vCPUs, summing to 4.4 min.", "Our DFT code, r²SCAN single point with band energies (16 atoms, 150 k-points, bands at 1 k-point, spin-polarised): 88 s on 4 vCPUs (Intel Xeon).", "BoltzTraP2, band interpolation and Boltzmann transport (16 atoms, 12 bands, 426 irreducible k-points): 9 s on 4 vCPUs (AMD EPYC).", "Together these used 76 vCPU-minutes."]}}